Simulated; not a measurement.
{"formula": "HfFe6Ge6", "space_group": "Immm", "property": "relaxed structure and formation energy", "method": {"name": "r²SCAN", "program": "dft", "known_error": "On magnetic metals in our tests, it missed measured formation enthalpies by 0.08 eV per atom and volumes by 2% on average. Its competing phases and elements may have used any of our builds. Put on one zero, their energies agreed within 0.13 meV per atom in nine of ten, but about one magnetic run in fifty ended in another state."}, "notes": ["A learned potential took the relaxation's first steps, and DFT finished it. No distortion of lower symmetry was looked for, except any that an order of spins or orbitals brings, so the crystal may be unstable against one.", "The values with spin–orbit coupling rest on a further run, with no atom moved and the spins started along c. All the others leave it out.", "The hull is built from a list of measured and predicted phases of these elements, in the same method. Most of those were relaxed by a learned potential and then loosely by DFT, which in a few left the potential's cell as it was.", "In our tests the cohesive energies of 22 transition metals missed by 0.4 eV per atom on average, and a compound carries its elements' errors in proportion.", "The states at the Fermi level are averaged over about 0.1 eV.", "A label such as Fe1 counts that element's sites, in the structure's order.", "The formation energy is relative to hcp Hf, ferromagnetic bcc Fe and diamond Ge.", "r²SCAN puts the magnetic metals Cr, Fe and Co too low in energy beside many of their compounds, so one that has been made can seem unstable, most of all where that element is among its competing phases. In our tests, the formation energies of CoSb, Co₂P, Zr₂Co, HfCo₂, FeGe, FeSi and Cr₃Si lay about 0.1 to 0.2 eV per atom above measured ones, but those of Pt's alloys with Cr or Fe (CrPt₃, FePt, FePt₃ and Fe₃Pt) lay about as far below.", "r²SCAN can give a metal moments that are too large, or that the real one lacks, and can choose the wrong order."], "structure": {"cell": {"a": 5.071, "b": 8.08, "c": 8.775}, "sites": [["Hf", "2a", 0, 0, 0], ["Fe", "4h", 0, 0.2456, 0.5], ["Fe", "8k", 0.25, 0.25, 0.25], ["Ge", "4g", 0, 0.3411, 0], ["Ge", "4i", 0, 0, 0.3299], ["Ge", "4j", 0.5, 0, 0.1614]], "relaxed_in": "r²SCAN", "before_relaxation": {"source": "a calculated one from the Alexandria database", "space_group": "Immm", "cell": {"a": 5.069, "b": 8.053, "c": 8.747}, "sites": [["Hf", "2a", 0, 0, 0], ["Fe", "4h", 0, 0.2465, 0.5], ["Fe", "8k", 0.25, 0.25, 0.25], ["Ge", "4g", 0, 0.3438, 0], ["Ge", "4i", 0, 0, 0.3325], ["Ge", "4j", 0.5, 0, 0.1632]]}}, "values": {"formation_energy_eV_per_atom": -0.157, "energy_above_hull_meV_per_atom": 17, "cohesive_energy_eV_per_atom": 4.59, "band_gap_eV": 0.0, "states_at_fermi_level_per_eV_per_atom": 0.39, "unenhanced_sommerfeld_coefficient_mJ_per_K2_per_mol_of_atoms": 0.91, "density_g_per_cm3": 8.77, "volume_Å3_per_atom": 13.83, "magnetic_order": "antiferromagnetic", "kind_of_order_is_decided_in_this_method": true, "net_moment_μB_per_formula_unit": 0.0, "formation_energy_with_spin_orbit_eV_per_atom": -0.156, "band_gap_with_spin_orbit_eV": 0.0, "states_at_fermi_level_with_spin_orbit_per_eV_per_atom": 0.39, "dimensions_of_bonding": 3, "is_polar": false, "nearest_neighbours_Å": {"Fe–Ge": 2.48, "Ge–Ge": 2.57, "Hf–Ge": 2.76}, "neighbours": {"Hf": "8 Ge (2 at 2.76 and 6 at 2.90 Å) and 12 Fe (8 at 3.24 and 4 at 3.26 Å)", "Fe1": "6 Ge (2 at 2.48, 2 at 2.50 and 2 at 2.63 Å), 4 Fe at 2.53 Å and 2 Hf at 3.26 Å [distorted icosahedron]", "Fe2": "6 Ge (2 at 2.49, 2 at 2.51 and 2 at 2.64 Å), 4 Fe (2 at 2.53 and 2 at 2.54 Å) and 2 Hf at 3.24 Å [distorted icosahedron]", "Ge1": "1 Ge at 2.57 Å, 6 Fe (2 at 2.63 and 4 at 2.64 Å) and 1 Hf at 2.76 Å", "Ge2": "6 Fe (2 at 2.48 and 4 at 2.49 Å), 1 Hf at 2.90 Å and 3 Ge (2 at 2.94 and 1 at 2.98 Å)", "Ge3": "6 Fe (2 at 2.50 and 4 at 2.51 Å), 3 Ge (1 at 2.83 and 2 at 2.94 Å) and 2 Hf at 2.90 Å"}, "lowest_mixture_of_other_formulas": [{"formula": "Fe3Ge", "space_group": "Pm-3m", "share_of_atoms": 0.513, "formation_energy_eV_per_atom": -0.075, "structure_is_from": "the Materials Project"}, {"formula": "Ge", "share_of_atoms": 0.256}, {"formula": "HfFeGe", "space_group": "Pnma", "share_of_atoms": 0.231, "formation_energy_eV_per_atom": -0.557, "structure_is_from": "our own calculations"}], "energy_above_that_mixture_meV_per_atom": 11}, "measured": ["Measured on HfFe6Ge6 (P6/mmm): volume 13.47 Å³/atom (diffraction)."], "notes_on_the_results": {"notes": ["The crystal lies 17 meV per atom above another structure of this formula, a measured one (COD 1008889) in space group P6/mmm. That structure has a formation energy of −0.174 eV per atom and 13.8 Å³ per atom, and is listed with 13 atoms in its primitive cell. On its own mesh of k-points, that structure's gap is zero in r²SCAN."]}, "run_times": {"relaxation_and_ground_state": ["The learned potential PET-OMat, first guess at the structure, which DFT may not use (13 atoms): 8 s on 4 vCPUs (Intel Xeon).", "r²SCAN single point, 2 runs (13 atoms): 13 s (48 k-points, spin-polarised) and 22 s (256 k-points, light settings) on 4 vCPUs.", "r²SCAN single point, 21 runs (spin-polarised): from 11 s (13 atoms, 256 k-points, light settings) to 50 s (26 atoms, 270 k-points) on 16 vCPUs, summing to 9.5 min.", "r²SCAN relaxation, 4 runs (spin-polarised): from 25 s (13 atoms, 256 k-points, 6 steps) to 1.7 min (26 atoms, 120 k-points, 7 steps) on 16 vCPUs, summing to 3.7 min.", "r²SCAN single point with band energies (26 atoms, 270 k-points, bands at 137 k-points, spin-polarised): 2.5 min on 16 vCPUs (AMD EPYC).", "r²SCAN single point with density of states (26 atoms, 54 k-points, 432-point k-mesh for the density of states, spin-polarised): 45 s on 16 vCPUs (AMD EPYC).", "r²SCAN+SOC single point with density of states (26 atoms, 54 k-points, 432-point k-mesh for the density of states): 2.9 min on 16 vCPUs (AMD EPYC).", "Together these used 5.2 vCPU-hours."]}}